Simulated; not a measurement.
{"formula": "Hf4BSe5", "space_group": "C2/m", "property": "orbital make-up of the electronic states", "method": {"name": "r²SCAN, with Löwdin's projections of the states", "program": "our DFT code", "known_error": "In our tests on 61 crystals, our DFT code and VASP agreed within 0.05 eV on a centre and 1 point on a share nine times in ten, but another choice of orbitals often changes a share by 10 to 60% of itself, and typically moves a centre by 0.1 eV, or by 0.3 for an early metal's d and 0.7 for a metal's p."}, "notes": ["Our DFT code projects the states on free atoms' orbitals, made orthogonal by Löwdin's method, and our own script averages over energy, so counts and shares are approximate.", "A shell's centre is the mean energy of the middle 80% of its filled states, over all its element's atoms, and its marks are the means around their 10% and 90% points. Its count includes its share of the bonds, so a formally empty shell has one too.", "Energies are from the Fermi level, and states are counted down to −17 eV. A shell may have gaps between its marks, so its centre is a mean and needn't be a level. Weight in a distant band can pull a mark far out, and the centre too.", "Densities of states are of both spins, and are converged to about 5%, except beside narrow peaks and in dips. Those at the Fermi level are averaged over about 0.1 eV, so beside a steep edge they take in its tail.", "The rest of the states lies in shells that aren't named, such as most elements' outer s, or in no orbital, as between the atoms. Most metals' empty p shells aren't projected on, so their neighbours' counts and shares take in part of that weight.", "These states are calculated without spin–orbit coupling, which would split Hf 5d and Se 4p."], "values": {"filled_shells": {"Hf 5d": {"electrons_per_atom": 2.8, "centre_eV": null, "lower_mark_eV": null, "upper_mark_eV": -1.2}, "B 2p": {"electrons_per_atom": 2.8, "centre_eV": -2.33, "lower_mark_eV": -4.7, "upper_mark_eV": -1.4}, "Se 4p": {"electrons_per_atom": 4.5, "centre_eV": -3.35, "lower_mark_eV": -5.2, "upper_mark_eV": -1.5}}, "states_at_the_fermi_level_per_eV_per_atom": 0.25, "mean_states_per_eV_per_atom_in_ranges_from_the_fermi_level": {"−1.5 to 0 eV": 0.27, "−0.3 to 0 eV": 0.22, "0 to 0.3 eV": 0.3, "0 to 1.5 eV": 0.29}, "shares_at_the_fermi_level_percent": {"Hf 5d": 72, "Se 4p": 22, "B 2p": 3, "the rest": 3}, "states_at_the_fermi_level_per_eV_per_atom_of_its_element": {"Hf 5d": 0.45, "B 2p": 0.08, "Se 4p": 0.11}}, "structure": {"cell": {"a": 16.208, "b": 3.645, "c": 7.433, "beta": 102.44}, "sites": [["Hf", "4i", 0.1514, 0, 0.0759], ["Hf", "4i", 0.5001, 0, 0.2246], ["B", "2a", 0, 0, 0], ["Se", "2c", 0, 0, 0.5], ["Se", "4i", 0.3303, 0, 0.1774], ["Se", "4i", 0.3344, 0, 0.665]], "relaxed_in": "r²SCAN", "starting_structure": "a calculated one from the Alexandria database"}, "ground_state": {"method": "r²SCAN", "program": "our DFT code", "energy_above_hull_meV_per_atom": 39, "magnetic_order": "none"}, "notes_on_the_results": {"notes": ["Part of Hf 5d lies far down, among the s bands, which pull its lower mark down to −9.4 eV, and can pull its centre too, which comes out at −3.43 eV, so neither is given as a value.", "Within 1.5 eV of the Fermi level the density of states, per eV and atom and averaged over about 0.1 eV, is highest (0.75) at the lower end of that range. Within 1.5 eV of the Fermi level it is lowest (0.097) at −0.60 eV."]}, "run_times": {"this_property": ["Our DFT code, r²SCAN single point with density of states (10 atoms, 500 k-points, 3,249-point k-mesh for the density of states): 87 s on 16 vCPUs (AMD EPYC)."]}}